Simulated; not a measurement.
{"formula": "KMnNpO6", "space_group": "P312", "property": "refractive index and optical absorption", "method": {"name": "r²SCAN by independent particles, moved to HSE06's gap, without excitons, local fields, phonons or spin–orbit coupling", "program": "dft", "known_error": "We have no test on magnets, and in our tests on 54 other crystals with direct gaps over 1.2 eV, it missed the refractive index measured below the gap by 3% on average."}, "notes": ["The onsets share the error of HSE06's gap. In our tests on 44 magnetic insulators of 3d metals, HSE06 missed the measured gap, mostly an edge of absorption, by 0.7 eV on average, and was usually too wide.", "The remaining notes are on the crystal's structure and ground state.", "With spin–orbit coupling a gap in r²SCAN is usually too narrow, so it needn't be nearer the real one than the gap without.", "r²SCAN can choose the wrong magnetic order, or give one to a crystal that really has none."], "caution": "Some of these results are doubtful; see the notes after them.", "structure": {"cell": {"a": 5.236, "c": 5.912}, "sites": [["K", "1a", 0, 0, 0], ["Mn", "1d", "1/3", "2/3", 0.5], ["Np", "1f", "2/3", "1/3", 0.5], ["O", "6l", 0.0163, 0.3845, 0.6781]], "relaxed_in": "r²SCAN", "starting_structure": "a calculated one from the Alexandria database"}, "values": {"refractive_index_at_long_wavelengths": 2.08, "electronic_permittivity": 4.34, "refractive_index_at_589_nm": 2.17, "refractive_index_at_589_nm_by_polarisation": {"across c": 2.29, "along c": 1.92}, "birefringence_at_long_wavelengths": 0.305, "birefringence_at_589_nm": 0.362, "abbe_number": 15, "onset_of_direct_absorption_at_1_per_μm_eV": 2.94, "onset_above_band_gap_eV": 0.04, "onset_of_direct_absorption_at_10_per_μm_eV": 3.83, "direct_absorption_at_589_nm_per_μm": 0, "efficiency_of_an_ideal_solar_cell_0.5_μm_thick_by_direct_absorption_percent": 4.6}, "ground_state": {"method": "r²SCAN", "program": "dft", "energy_above_hull_meV_per_atom": 108, "magnetic_order": "antiferromagnetic"}, "notes_on_the_results": {"notes": ["Every transition is moved up by 1.90 eV, which makes the least direct gap 2.94 eV, as in HSE06. The band gap in HSE06 is 2.90 eV, and without phonons nothing is absorbed between the two.", "The transition across r²SCAN's least direct gap is forbidden or nearly so: its Kane energy 2|p|²/m is under 0.01 eV. No transition at that point up to 3.0 eV higher has a mean Kane energy of 1 eV.", "Some polarisation reaches 1 per μm at 2.94 eV, and at 3.69 eV all of them do, a spread of 0.76 eV. By axis, it is first reached at 2.94 eV across c and 3.54 eV along c. In between, the strongest absorption falls back to 1.5 per μm, at 3.40 eV.", "Up to 10 eV, the mean ε₂, smoothed by 0.1 eV, has 7 peaks, of which the lowest in energy and the most prominent are 0.37 at 3.1 eV, 5.3 at 5.2 eV, 5.3 at 6.2 eV and 5.0 at 7.9 eV.", "Sunlight (AM1.5G) offers 2.5 mA/cm² above the band gap of 2.90 eV, of which a film 500 nm thick on a mirror, with no reflection at its front, absorbs 1.9. With only the radiative loss of a perfect absorber with that gap, a film's efficiency would be 4.6%. That is as uncertain as the absorption near the edge.", "The shift exceeds the gap that it corrects, so the strength of the absorption near the edge is uncertain. Where that absorption is strong, the index is uncertain too, even at long wavelengths. In a magnet one shift for all transitions is crude, and those within an ion's own shell, which colour many such crystals, are missing. If p, d or f levels of Np form a band edge, spin–orbit coupling mixes them, which can brighten a weak or forbidden transition, though not one that parity forbids, and can shrink the spread between polarisations. r²SCAN misplaces the f levels of Np, so the transitions from or to them are unreliable.", "The order of its spins splits polarisations that the given structure makes alike, so the spread of the onsets is unsure, and the birefringence may owe something to that order.", "Spin–orbit coupling, which is left out, narrows the band gap by an estimated 0.27 eV, and may move the onsets by as much. The Abbe number would be lower, with the edge so near to blue light.", "The remaining notes are on the crystal's structure and ground state.", "Without a U, the gap in r²SCAN of a compound with moments on an open d shell can be several times too narrow."]}, "run_times": {"this_property": ["HSE06 single point (18 atoms, 32 k-points, spin-polarised): 8.6 min on 16 vCPUs (Intel Xeon).", "r²SCAN single point with independent-particle optics, 2 runs (18 atoms, 192 k-points, spin-polarised): 1.8 min (1 k-point for the optics, 58 empty bands) and 28 min (93 empty bands, k·p interpolation between the k-points) on 16 vCPUs (Intel Xeon).", "Together these used 10 vCPU-hours."]}}